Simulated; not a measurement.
{"formula": "CuScSn2Se5", "space_group": "Cmc2_1", "property": "Mössbauer parameters", "of": {"nucleus": "119Sn"}, "method": {"name": "r²SCAN+rVV10", "program": "dft", "known_error": "In our tests its isomer shifts missed 27 measured ones by 0.12 mm/s on average, and its splittings were typically a quarter off, and too large for tin(II)."}, "notes": ["The parameters are for atoms at rest. Velocities are for the γ ray of 23.87 keV. The splitting has the sign of eQVzz, for the excited level's tabulated quadrupole moment Q of −132 mb (Stone, IAEA, INDC(NDS)-0833, 2021). A site's number counts its element's sites in the structure's order.", "The isomer shift is against CaSnO₃ or SnO₂, from the density at the nucleus by a straight line that is fitted to the measured shifts of 27 sites. How well it ranks similar crystals hasn't been tested.", "Spin–orbit coupling is left out, which can move the gradients at and beside Sn. In our tests it moved some heavy elements' by next to nothing, and Bi's in Bi₂Se₃ by over half."], "caution": "The crystal's structure or ground state is in some doubt; see the notes after the results.", "values": {"sites": {"Sn1": {"isomer_shift_mm_per_s": 3.11, "quadrupole_splitting_mm_per_s": -0.75, "Vzz_1e21_V_per_m2": 8.22, "asymmetry": 0.77, "Vzz_axis": "at 76° to its shortest bond (to Se)"}, "Sn2": {"isomer_shift_mm_per_s": 2.99, "quadrupole_splitting_mm_per_s": -0.44, "Vzz_1e21_V_per_m2": 5.18, "asymmetry": 0.3, "Vzz_axis": "at 68° to its shortest bond (to Se)"}}, "mean_isomer_shift_mm_per_s": 3.05}, "structure": {"cell": {"a": 3.847, "b": 18.144, "c": 12.589}, "sites": [["Cu", "4a", 0, 0.0729, 0], ["Sc", "4a", 0, 0.3014, 0.436], ["Sn", "4a", 0, 0.3583, 0.7876], ["Sn", "4a", 0, 0.407, 0.1867], ["Se", "4a", 0, 0.0114, 0.1647], ["Se", "4a", 0, 0.152, 0.4397], ["Se", "4a", 0, 0.2068, 0.7805], ["Se", "4a", 0, 0.192, 0.0814], ["Se", "4a", 0, 0.4514, 0.3962]], "relaxed_in": "r²SCAN+rVV10", "starting_structure": "a calculated one from the Alexandria database"}, "ground_state": {"method": "r²SCAN+rVV10", "program": "dft", "energy_above_hull_meV_per_atom": 117, "magnetic_order": "none"}, "notes_on_the_results": {"notes": ["By Löwdin's projections, Sn1's valence shell holds 1.74 s and 1.81 p electrons, of which the p orbital along the axis of Vzz holds 0.55 electrons, and the two across it 0.63 each on average; Sn2's valence shell holds 1.70 s and 1.85 p electrons, of which the p orbital along the axis of Vzz holds 0.58 electrons, and the two across it 0.63 each on average. These counts move charge from anions to cations, so they compare only between sites with like neighbours, and to about 0.03 electron. In our tests an imbalance of under 0.2 electron followed the gradient poorly. In a few test crystals an s electron was worth about +3.6 mm/s of shift, and a p electron −0.4.", "The remaining notes are on the crystal's structure and ground state.", "The crystal's relaxation moved far from the starting structure."]}, "run_times": {"this_property": ["r²SCAN+rVV10 single point with electric field gradients, 2 runs (18 atoms): 41 s (540 k-points) and 61 s (240 k-points) on 16 vCPUs.", "r²SCAN+rVV10 single point (18 atoms, 240 k-points): 91 s on 16 vCPUs (Intel Xeon).", "Together these used 51 vCPU-minutes."]}}